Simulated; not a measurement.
{"formula": "La4Ag2ZnAl", "space_group": "R-3m", "property": "magnetic moments under pressure", "method": {"name": "r²SCAN, from cells of slightly less and more volume with the shape and atoms relaxed, at 0 K", "program": "dft", "known_error": "In our tests of r²SCAN on three strongly magnetic metals, the net moment's fall with pressure was within 12% of the measured one in two of them, but three times too small in YFe₂, and in 29 crystals whose d ln m/d ln V was 1 or more, another meta-GGA found no magnetic order in half, and typically differed by a factor of two in the rest."}, "caution": "The crystal's structure or ground state is in some doubt; see the notes after the results.", "structure": {"cell": {"a": 5.39, "c": 26.377}, "sites": [["La", "6c", 0, 0, 0.1226], ["La", "6c", 0, 0, 0.3728], ["Ag", "6c", 0, 0, 0.247], ["Zn", "3a", 0, 0, 0], ["Al", "3b", 0, 0, 0.5]], "relaxed_in": "r²SCAN", "starting_structure": "a calculated one from the Alexandria database"}, "values": {"log_moment_slope_with_log_volume": -2.6, "hydrostatic_bulk_modulus_GPa": 51.1}, "ground_state": {"method": "r²SCAN", "program": "dft", "energy_above_hull_meV_per_atom": 39, "magnetic_order": "ferromagnetic", "kind_of_order_is_decided_in_this_method": false}, "notes_on_the_results": {"notes": ["With 2% less and more volume (steps of 0.02 in ln V), and the shape and atoms relaxed, in the same magnetic order, the pressure changes by +1.06 and −0.98 GPa, which is a bulk modulus of 51.1 GPa. Each 1% of volume changes a by 0.33% and c by 0.34%.", "The integral of the spin density's size, which is 0.10 μB per atom, changes by +5.13% when squeezed and by −5.29% when stretched, so d ln m/d ln V is −2.60. The net moment changes by +0.043 and −0.044 μB per formula unit.", "The remaining notes are on the crystal's structure and ground state.", "The magnetic order is undecided, since the lowest states are too close to rank with confidence. DFT often gives a metal weak moments that the real one lacks, so this one's may not be real."]}, "run_times": {"this_property": ["r²SCAN relaxation in a fixed cell, 5 runs (8 atoms, 500 k-points, spin-polarised): from 15 s (1 step) to 46 s (4 steps) on 16 vCPUs (AMD EPYC), summing to 2.4 min."]}}